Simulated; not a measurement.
{"formula": "CuSCN", "space_group": "Pbca", "property": "an insulator's quasiparticle gap, as photoemission measures it", "method": {"name": "G₀W₀, starting from the crystal as relaxed in r²SCAN", "program": "dft", "settings": {"start": "r²SCAN"}, "as_run": ["G₀W₀ from r²SCAN, by the DFT code, on the structure that r²SCAN relaxed in the DFT code, with the screening's full dependence on frequency and without spin–orbit coupling or phonons."], "by_quantity": ["band gap, least direct gap: G₀W₀ from r²SCAN"], "in_general": "One step of many-body perturbation theory corrects a starting functional's band edges for screened exchange and correlation. Excitons, phonons and spin–orbit coupling, which usually lower absorption edges, are left out. Started from r²SCAN it averaged 0.1 eV above 24 simple solids' measured gaps, and started from HSE06 0.3, scattering by 0.2. Those tests extrapolated the basis, where this calculation takes the DFT code's correction for it, and their errors needn't hold where compact d or f levels form a band edge. The DFT code calculates the quasiparticle levels. Our own scripts extrapolate them in k-points, apply the DFT code's correction for the incomplete basis, interpolate the corrections onto the crystal's denser bands, and for heavy atoms may estimate spin–orbit coupling from its effect in r²SCAN."}, "notes": ["G₀W₀ from r²SCAN, by the DFT code, on the structure that r²SCAN relaxed in the DFT code, with the screening's full dependence on frequency and without spin–orbit coupling or phonons."], "caution": "Some of these results are doubtful; see the notes after them.", "values": {"band_gap_by_G₀W₀_from_r²SCAN_in_eV": 4.02, "least_direct_gap_by_G₀W₀_from_r²SCAN_in_eV": 4.02, "excess_of_the_least_direct_gap_over_the_band_gap_by_G₀W₀_from_r²SCAN_in_eV": 0}, "structure": {"cell": {"a": 6.581, "b": 10.969, "c": 7.146}, "sites": [["Cu", "8c", 0.1411, 0.1858, 0.1534], ["C", "8c", 0.1379, 0.5755, 0.7956], ["N", "8c", 0.1186, 0.0221, 0.2336], ["S", "8c", 0.1698, 0.7149, 0.8814]], "relaxed_in": "r²SCAN", "starting_structure": "a calculated one from the Materials Project"}, "notes_on_the_results": {"notes": ["Band gap by G₀W₀: 4.02 eV, direct, at Γ. In r²SCAN the conduction-band bottom lies elsewhere, at a point near k = (0, 0.5, 0.41). G₀W₀ puts the band there 0.19 eV above its own bottom. Here k is in the reciprocal axes of the conventional cell.", "In r²SCAN, G₀W₀'s two edge states lie 2.74 eV apart. With bare exact exchange in place of r²SCAN's exchange and correlation they would lie 12.5 eV apart, so screening takes back 8.5 eV. The quasiparticles' weights Z are 0.72 at the top and 0.80 at the bottom.", "Convergence: 16 k-points, with the screening and the empty bands cut off at 100 eV, give an unconverged 3.41 eV between the final edge states. Extrapolating the mesh, from 8 and 16 points, changes that by 0.00 eV. The DFT code's own correction for the incomplete basis, taken from two further runs on that finer mesh, one without it and one with it and with the program's own choice of bands and screening cutoff, changes those states' separation by +0.61 eV. The numerical error is about ±0.25 eV, mostly from the basis. That error's share from the basis isn't measured for this crystal, but is taken as 40% of the correction, and at least 0.25 eV.", "The compact d levels of Cu converge very slowly with the basis in GW, so where they form a band edge, the gap rests on the DFT code's correction for that basis, and may be off by a few tenths of an eV. Spin–orbit coupling changes r²SCAN's gap by under 0.02 eV."], "on_the_method": {"caveats": ["The compact d levels of Cu converge very slowly with the basis in GW, so where they form a band edge, the gap rests on the DFT code's correction for that basis, and may be off by a few tenths of an eV.", "The numerical error is about ±0.25 eV, mostly from the basis. That error's share from the basis isn't measured for this crystal, but is taken as 40% of the correction, and at least 0.25 eV."], "uncertainty_of_the_calculation": {"band gap": "0.25 eV"}}}, "run_times": {"this_calculation": ["G₀W₀@r²SCAN quasiparticle energies with their ground state (32 atoms, 8 k-points, 1,307 bands, 100 eV screening cutoff): 49 s on 16 vCPUs (AMD EPYC).", "G₀W₀@r²SCAN quasiparticle energies with their ground state (32 atoms, 16 k-points, 1,307 bands, 100 eV screening cutoff): 60 s on 60 vCPUs (AMD EPYC).", "G₀W₀@r²SCAN quasiparticle energies without the basis correction, with their ground state (32 atoms, 16 k-points, 1,307 bands, 100 eV screening cutoff): 82 s on 16 vCPUs (Intel Xeon).", "G₀W₀@r²SCAN quasiparticle energies with the basis correction, with their ground state (32 atoms, 16 k-points, 811 bands, 100 eV screening cutoff): 76 s on 16 vCPUs (Intel Xeon).", "r²SCAN single point with band energies, 2 runs (32 atoms, 24 k-points): 16 s (bands at 2 k-points) and 26 s (bands at 1 k-point) on 4 vCPUs (AMD EPYC).", "r²SCAN+SOC single point with band energies (32 atoms, 24 k-points, with a search for the band edges over many further k-points): 46 s on 16 vCPUs (AMD EPYC).", "Together these used 2.2 vCPU-hours."]}}